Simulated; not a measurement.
{"material": "amorphous SiO₂/largely crystalline HfO₂ with an oxide layer of 50% Ti and 50% U", "family": "dipole layers between amorphous silica and largely crystalline hafnia", "design": {"dopant": "U", "codopant": "Ti", "share": 50}, "added_cations_1e14_per_cm2": {"Ti": 3.63, "U": 3.63}, "method": "Learned potentials made this structure. NEP89 quenched the two films, and PET-MAD relaxed them, and then, with every mass set to 25 u, melted the middle of the stack at 5000 K, held it at 3200 K for 4.5 ps, cooled it to 1400 K in 9 ps and then to 100 K, and relaxed it. r²SCAN at 500 eV (PAW, Γ point, dipole correction) then relaxed it for up to 12 steps, towards 0.12 eV/Å. Atoms tagged 0 stayed where the potentials put them, and those tagged 2 moved as one body. The undoped stacks' and crystalline oxides' values were calculated beforehand in the DFT code, with the same PAW files. A threshold shift is the vacuum step of a blank, which is the same stack with a layer of HfO₂, less this stack's.", "check_against_measurements": "This method missed its check: for six elements, differences between mean shifts were 0.32 V off, where 0.25 was allowed and predicting no change gives 0.44. That supports a large change's direction, and not its size. The other quantities are unchecked. Measured with Ti alone, in other stacks: about +0.25 V for 1 nm of its oxide (Maeng et al., Applied Physics Letters 96, 082905, 2010). No measured shift was compared for U.", "limits": "There is no silicon channel, gate metal or fixed charge, and the layer was put at the interface by hand. The potentials have no explicit long-range electrostatics. PET-MAD's energies favour large dipoles more than r²SCAN's do, so it probably exaggerates differences between layers. The slab's free faces can set its gap. The melt's height is fixed by an assumed volume for each oxide, which the added thickness mostly repeats.", "note": "This is one small glass. Its step scatters from glass to glass by 0.6 to 1.2 V, depending on the layer, so only the mean of many is a prediction. A state's shares are as the DFT code divides it among the atoms, and another division would give other shares.", "zero_of_the_shifts": "The blank only adds HfO₂ to HfO₂, which should shift nothing, yet its vacuum step lies 0.26 ± 0.05 V from that of the stack with no layer, for an unknown cause. So the zero of these shifts is unsure by about that much, and those from the blank were mostly more negative than the measured ones. This layer's mean shift is negative from the blank and positive from the stack with no layer, so the calculation doesn't show which way it moves a threshold.", "threshold_shift_of_all_cells_V": {"mean": -0.193, "standard_error": 0.068, "cells": 116, "mean_from_the_stack_with_no_layer": 0.072}, "r2SCAN": {"vacuum_step_hafnia_less_silica_eV": -0.533, "slab_gap_eV": 1.384, "highest_filled_state_shares": {"Si": 0.01, "O": 0.78, "Hf": 0.01, "Ti": 0.0, "U": 0.19}, "lowest_empty_state_shares": {"Si": 0.0, "O": 0.09, "Hf": 0.0, "Ti": 0.0, "U": 0.91}, "threshold_shift_V": -1.38, "largest_force_left_eV_per_angstrom": 0.117, "dopants": {"Ti": {"effective_coordination_number": 4.18, "oxygen_bond_angstrom": 1.852, "share_of_its_oxygens_on_Si": 0.4, "share_of_its_oxygens_on_Hf": 0.33}, "U": {"effective_coordination_number": 3.37, "oxygen_bond_angstrom": 1.924, "share_of_its_oxygens_on_Si": 0.18, "share_of_its_oxygens_on_Hf": 0.29}}, "Si_O_Si_bridges": 43, "oxygens_on_one_Si": 10, "O_O_bonds": 0}, "structure_from_the_learned_potentials": {"cell_angstrom": [10.5, 10.5, 30.0], "elements": "Si Si O O O O Si Si O Si Si Si O O Si O O O O O Si Si Si O Si Si O O Si Si O Si O O O O O Si Si O O O O O O O O O O O Si O Si O O O Si O O O Si O O O O O O O O Si Si O O O O O O O O Hf Hf O Hf Hf O O Hf O O Hf Hf O O O Hf O O O O O O O Hf O O Hf Hf Hf Hf O O Hf Hf O O O Hf Hf O O O O O O Hf O O Hf Hf O O O O Hf O O Hf O O O Hf O Hf O Ti O O U O Ti Ti U O O O O O O O O O O Ti O U O O O O O O U", "tags": "0101000101110111110101010110000011101111000110111011010110100001100110101222221122222221122112121212111111122221122122211121221212122111112211111111111111111111111111111111", "positions_angstrom": [[0.085, 1.847, 6.436], [1.051, 8.178, 9.484], [5.733, 1.923, 9.099], [0.152, 2.702, 12.852], [9.48, 2.924, 5.805], [9.494, 8.159, 6.376], [8.336, 3.964, 6.432], [0.765, 1.683, 13.936], [6.788, 7.422, 6.146], [3.475, 2.443, 15.567], [6.045, 1.704, 10.682], [3.881, 1.158, 12.908], [6.843, 3.628, 5.857], [0.014, 0.743, 19.054], [5.831, 7.33, 10.888], [6.543, 3.177, 11.18], [5.293, 7.978, 12.279], [9.107, 0.362, 11.965], [8.656, 5.58, 6.327], [6.838, 7.77, 16.453], [0.212, 9.227, 6.727], [0.021, 3.869, 11.717], [4.4, 2.756, 8.704], [9.954, 3.492, 10.228], [8.275, 7.118, 6.808], [8.675, 7.836, 9.818], [1.602, 9.046, 10.738], [4.267, 8.167, 5.365], [3.259, 9.254, 6.115], [3.869, 7.798, 8.483], [1.657, 8.867, 6.004], [5.261, 3.991, 6.118], [1.861, 1.969, 15.083], [5.608, 5.728, 10.747], [4.27, 4.162, 12.275], [4.216, 2.88, 5.493], [4.332, 1.784, 14.321], [4.203, 8.448, 13.372], [5.805, 4.504, 11.799], [3.528, 3.244, 9.982], [1.594, 2.156, 5.887], [10.28, 0.24, 6.24], [2.362, 7.375, 8.911], [4.922, 8.001, 9.715], [3.052, 3.992, 15.7], [8.092, 7.309, 8.428], [4.843, 1.345, 11.667], [0.331, 4.667, 15.439], [8.531, 1.497, 9.53], [3.715, 9.208, 7.685], [8.313, 5.073, 13.53], [8.82, 9.436, 9.763], [5.203, 6.975, 6.044], [6.796, 5.046, 12.929], [8.313, 3.641, 8.012], [6.832, 0.314, 10.867], [8.396, 0.256, 10.527], [0.012, 2.103, 8.038], [10.231, 7.301, 9.973], [4.516, 6.73, 7.484], [3.172, 1.799, 6.164], [5.078, 5.465, 5.418], [3.427, 1.845, 7.775], [9.468, 4.928, 12.365], [1.599, 4.321, 11.497], [3.462, 0.288, 5.608], [4.916, 3.97, 7.73], [10.494, 7.853, 15.605], [10.409, 8.512, 12.916], [9.313, 2.744, 8.906], [2.995, 3.489, 11.508], [0.502, 9.185, 8.346], [8.857, 5.828, 17.163], [4.271, 4.241, 22.822], [1.795, 2.486, 24.58], [4.604, 5.991, 24.634], [9.853, 2.484, 24.635], [1.795, 5.988, 24.581], [9.366, 2.535, 17.056], [1.428, 7.78, 20.585], [3.161, 9.488, 23.107], [7.044, 9.49, 24.579], [5.749, 7.737, 24.209], [0.497, 4.233, 24.21], [4.271, 0.739, 22.823], [1.743, 7.739, 22.622], [0.496, 7.735, 24.209], [0.331, 6.06, 20.649], [5.605, 9.43, 20.769], [0.499, 0.734, 24.21], [8.412, 9.487, 23.107], [8.433, 6.477, 14.318], [5.131, 4.182, 18.944], [9.523, 0.736, 22.822], [4.093, 5.937, 19.168], [6.994, 7.734, 22.622], [10.422, 4.266, 18.928], [1.795, 9.486, 24.58], [7.833, 3.943, 18.836], [7.045, 5.99, 24.582], [5.587, 5.991, 20.647], [2.876, 9.449, 21.018], [6.59, 4.171, 20.48], [2.74, 7.748, 13.134], [2.86, 2.569, 20.814], [4.1, 2.312, 19.012], [1.485, 4.277, 20.476], [3.16, 5.99, 23.107], [5.746, 0.737, 24.21], [4.603, 9.487, 24.634], [7.041, 2.486, 24.579], [4.129, 9.525, 19.324], [9.316, 9.577, 19.308], [9.854, 5.985, 24.632], [1.744, 4.238, 22.624], [2.825, 0.605, 19.101], [8.41, 2.484, 23.108], [8.411, 5.985, 23.107], [4.601, 2.491, 24.635], [8.111, 7.778, 19.036], [8.046, 0.803, 19.056], [1.435, 6.242, 17.169], [9.521, 4.233, 22.823], [8.108, 2.524, 20.991], [3.161, 2.49, 23.107], [6.993, 0.737, 22.623], [5.354, 7.761, 18.814], [5.746, 4.239, 24.211], [9.384, 2.431, 19.376], [6.991, 4.239, 22.624], [8.123, 5.892, 20.846], [1.744, 0.74, 22.622], [9.522, 7.736, 22.82], [6.703, 7.716, 20.478], [8.116, 9.499, 20.972], [2.893, 5.978, 20.948], [6.678, 0.732, 20.518], [2.604, 4.529, 18.818], [4.272, 7.739, 22.82], [9.853, 9.485, 24.634], [1.462, 0.771, 20.521], [8.382, 3.84, 14.585], [9.346, 6.077, 19.204], [3.879, 9.2, 17.241], [4.948, 7.874, 16.709], [5.321, 0.666, 18.964], [9.912, 1.124, 14.726], [8.659, 7.716, 16.012], [3.617, 10.028, 13.024], [1.593, 9.029, 12.527], [8.687, 0.688, 16.169], [7.77, 3.768, 16.599], [1.035, 0.2, 13.257], [3.95, 6.493, 17.082], [7.224, 1.592, 16.138], [6.285, 4.707, 16.263], [8.345, 9.684, 14.751], [7.466, 7.545, 10.871], [8.957, 9.664, 17.204], [5.552, 2.44, 20.679], [4.701, 8.255, 14.856], [2.735, 7.8, 19.067], [9.604, 10.054, 13.48], [0.09, 7.86, 18.755], [1.74, 8.041, 17.053], [0.338, 2.545, 20.792], [1.434, 9.766, 16.767], [4.112, 2.024, 16.962], [1.636, 2.493, 17.833], [0.326, 9.47, 20.764], [2.637, 2.091, 12.347], [1.184, 3.905, 16.813]]}, "structure_after_r2SCAN": {"cell_angstrom": [10.5, 10.5, 30.0], "elements": "Si Si O O O O Si Si O Si Si Si O O Si O O O O O Si Si Si O Si Si O O Si Si O Si O O O O O Si Si O O O O O O O O O O O Si O Si O O O Si O O O Si O O O O O O O O Si Si O O O O O O O O Hf Hf O Hf Hf O O Hf O O Hf Hf O O O Hf O O O O O O O Hf O O Hf Hf Hf Hf O O Hf Hf O O O Hf Hf O O O O O O Hf O O Hf Hf O O O O Hf O O Hf O O O Hf O Hf O Ti O O U O Ti Ti U O O O O O O O O O O Ti O U O O O O O O U", "tags": "0101000101110111110101010110000011101111000110111011010110100001100110101222221122222221122112121212111111122221122122211121221212122111112211111111111111111111111111111111", "positions_angstrom": [[0.085, 1.847, 6.436], [1.051, 8.177, 9.477], [5.733, 1.923, 9.099], [0.144, 2.693, 12.824], [9.48, 2.924, 5.805], [9.494, 8.159, 6.376], [8.336, 3.964, 6.432], [0.749, 1.669, 13.904], [6.788, 7.422, 6.146], [3.465, 2.433, 15.501], [6.038, 1.688, 10.678], [3.862, 1.128, 12.863], [6.843, 3.628, 5.857], [-0.036, 0.751, 18.968], [5.829, 7.298, 10.857], [6.533, 3.152, 11.2], [5.271, 7.933, 12.243], [9.103, 0.42, 11.947], [8.656, 5.58, 6.327], [6.819, 7.734, 16.357], [0.212, 9.227, 6.727], [0.026, 3.872, 11.704], [4.4, 2.756, 8.704], [9.955, 3.49, 10.219], [8.275, 7.118, 6.808], [8.679, 7.822, 9.824], [1.608, 9.074, 10.705], [4.267, 8.167, 5.365], [3.259, 9.254, 6.115], [3.869, 7.798, 8.483], [1.657, 8.867, 6.004], [5.261, 3.991, 6.118], [1.849, 1.93, 15.05], [5.591, 5.698, 10.686], [4.271, 4.153, 12.267], [4.216, 2.88, 5.493], [4.324, 1.754, 14.269], [4.172, 8.422, 13.317], [5.796, 4.501, 11.769], [3.527, 3.248, 9.974], [1.594, 2.156, 5.887], [10.28, 0.24, 6.24], [2.362, 7.375, 8.911], [4.934, 8.004, 9.695], [3.036, 3.98, 15.585], [8.092, 7.309, 8.428], [4.811, 1.304, 11.615], [0.303, 4.595, 15.309], [8.526, 1.49, 9.505], [3.715, 9.208, 7.685], [8.308, 5.132, 13.465], [8.823, 9.422, 9.789], [5.203, 6.975, 6.044], [6.796, 5.103, 12.86], [8.313, 3.641, 8.012], [6.832, 0.301, 10.852], [8.393, 0.261, 10.515], [0.012, 2.103, 8.038], [10.24, 7.289, 9.962], [4.516, 6.73, 7.484], [3.172, 1.799, 6.164], [5.078, 5.465, 5.418], [3.427, 1.845, 7.775], [9.479, 4.948, 12.327], [1.6, 4.326, 11.488], [3.462, 0.288, 5.608], [4.916, 3.97, 7.73], [10.445, 7.929, 15.501], [10.362, 8.522, 12.82], [9.313, 2.744, 8.906], [2.992, 3.485, 11.501], [0.502, 9.185, 8.346], [8.837, 5.824, 17.044], [4.184, 4.239, 22.724], [1.708, 2.483, 24.482], [4.517, 5.988, 24.536], [9.766, 2.481, 24.536], [1.708, 5.986, 24.482], [9.342, 2.533, 16.976], [1.369, 7.783, 20.497], [3.074, 9.485, 23.009], [6.957, 9.487, 24.48], [5.662, 7.734, 24.11], [0.41, 4.23, 24.111], [4.184, 0.736, 22.725], [1.656, 7.736, 22.523], [0.409, 7.732, 24.11], [0.26, 6.07, 20.551], [5.537, 9.416, 20.669], [0.412, 0.731, 24.112], [8.325, 9.484, 23.009], [8.437, 6.555, 14.219], [5.09, 4.197, 18.847], [9.436, 0.733, 22.724], [4.036, 5.934, 19.093], [6.907, 7.732, 22.523], [10.378, 4.26, 18.835], [1.708, 9.484, 24.482], [7.789, 3.97, 18.732], [6.958, 5.987, 24.483], [5.519, 6.0, 20.569], [2.801, 9.435, 20.909], [6.521, 4.174, 20.392], [2.704, 7.726, 13.09], [2.786, 2.578, 20.715], [4.041, 2.318, 18.923], [1.421, 4.275, 20.387], [3.073, 5.988, 23.009], [5.659, 0.734, 24.111], [4.516, 9.484, 24.536], [6.954, 2.484, 24.481], [4.074, 9.531, 19.229], [9.264, 9.579, 19.216], [9.767, 5.982, 24.534], [1.657, 4.235, 22.526], [2.788, 0.607, 19.029], [8.323, 2.482, 23.01], [8.324, 5.982, 23.008], [4.514, 2.488, 24.537], [8.071, 7.768, 18.929], [7.995, 0.802, 18.956], [1.328, 6.2, 17.075], [9.434, 4.23, 22.725], [8.03, 2.533, 20.883], [3.074, 2.487, 23.009], [6.906, 0.734, 22.524], [5.307, 7.745, 18.708], [5.659, 4.236, 24.112], [9.331, 2.43, 19.292], [6.904, 4.236, 22.526], [8.052, 5.88, 20.74], [1.657, 0.737, 22.524], [9.435, 7.733, 22.722], [6.649, 7.714, 20.375], [8.044, 9.495, 20.861], [2.82, 5.978, 20.851], [6.614, 0.728, 20.417], [2.556, 4.535, 18.738], [4.185, 7.736, 22.722], [9.766, 9.482, 24.536], [1.402, 0.771, 20.425], [8.343, 3.898, 14.524], [9.294, 6.064, 19.118], [3.822, 9.191, 17.135], [4.908, 7.853, 16.643], [5.272, 0.656, 18.867], [9.892, 1.122, 14.691], [8.629, 7.745, 15.949], [3.594, 10.0, 12.982], [1.562, 9.015, 12.491], [8.624, 0.723, 16.105], [7.756, 3.813, 16.527], [1.018, 0.185, 13.23], [3.858, 6.493, 16.98], [7.176, 1.665, 16.054], [6.305, 4.789, 16.149], [8.282, 9.707, 14.681], [7.464, 7.51, 10.864], [8.892, 9.679, 17.11], [5.481, 2.438, 20.572], [4.678, 8.236, 14.794], [2.685, 7.782, 18.972], [9.575, 10.054, 13.443], [0.044, 7.853, 18.623], [1.704, 8.002, 16.992], [0.272, 2.546, 20.705], [1.342, 9.738, 16.877], [4.112, 2.027, 16.892], [1.632, 2.493, 17.76], [0.252, 9.459, 20.66], [2.625, 2.075, 12.311], [1.154, 3.907, 16.735]]}, "run_times": ["melt and quench of 2 cells with the learned potential PET-MAD, 64 runs (172 atoms): 2,239 to 7,518 s each on 4 vCPUs (AMD EPYC, Intel Xeon).", "r²SCAN relaxation, 127 runs (172 atoms): 419 to 7,161 s each on 16 vCPUs (AMD EPYC, Intel Xeon).", "HSE06 single point, 3 runs (172 atoms): 728 to 854 s each on 16 vCPUs (AMD EPYC)."]}